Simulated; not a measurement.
{"formula": "K2PbCuF8", "space_group": "P-1", "property": "effective masses", "method": {"name": "r²SCAN without spin–orbit coupling or phonons, as the bare bands' conductivity masses, averaged over each edge's carriers at 300 K", "program": "The DFT code and BoltzTraP2 26.3.1", "known_error": "We have no test on magnets or on bands as narrow as its holes', whose masses depend strongly on the functional, and whose real carriers often hop as small polarons."}, "notes": ["A carrier's mass is the harmonic mean over directions.", "The distance to the next band is the least at one k-point, among the states within 0.1 eV of the edge.", "A density-of-states mass is that of one band with both spins which would hold as many carriers.", "The moments are held in their order, which a real crystal may have lost at 300 K. Another order, even of nearly the same energy, can halve or double a heavy mass.", "Values are capped at 50 mₑ. A heavier mass is only rough, and the interpolation's noise can make it far too light.", "Coordinates of k are in the reciprocal axes of the conventional cell.", "The remaining notes are on the crystal's structure and ground state.", "r²SCAN can choose the wrong magnetic order, or give one to a crystal that really has none."], "caution": "Some of these results are doubtful; see the notes after them.", "structure": {"cell": {"a": 4.776, "b": 5.825, "c": 7.465, "alpha": 82.8, "beta": 86.74, "gamma": 84.67}, "sites": [["K", "2i", 0.4062, 0.4859, 0.2593], ["Pb", "1a", 0, 0, 0], ["Cu", "1b", 0, 0, 0.5], ["F", "2i", 0.1217, 0.1039, 0.2504], ["F", "2i", 0.1246, 0.2897, 0.8397], ["F", "2i", 0.2607, 0.7517, 0.5072], ["F", "2i", 0.371, 0.8011, 0.9649]], "relaxed_in": "r²SCAN", "starting_structure": "a calculated one from the Alexandria database"}, "values": {"electron_mass_mₑ": 1.9, "electron_masses_by_direction_mₑ": {"at 10° from the normal to the ab plane": 1.0, "at 14° from a": 2.2, "at 12° from the normal to the ac plane": 5.4}, "electron_density_of_states_mass_mₑ": 1.3, "effective_density_of_conduction_states_at_300_K_per_cm3": 3.6e+19, "conduction_bottom_at": "Γ", "distance_to_the_next_conduction_band_of_its_spin_eV": 0.81, "distance_to_the_conduction_bottom_of_the_other_spin_eV": 0.43, "hole_mass_mₑ": 38, "hole_masses_by_direction_mₑ": {"at 14° from [1−10]": 24, "at 14° from [01−1]": 35, "at 24° from [110]": "over 50"}, "hole_density_of_states_mass_mₑ": 13, "effective_density_of_valence_states_at_300_K_per_cm3": 1.1e+21, "valence_top_at": "zone-boundary point k = (0.5, 0, 0)", "distance_to_the_next_valence_band_of_its_spin_eV": 0.24, "distance_to_the_valence_top_of_the_other_spin_eV": 0.05}, "ground_state": {"method": "r²SCAN", "program": "dft", "energy_above_hull_meV_per_atom": 56, "magnetic_order": "ferromagnetic", "kind_of_order_is_decided_in_this_method": false}, "notes_on_the_results": {"notes": ["Holes, whose edge lies at the zone-boundary point k = (0.5, 0, 0): 23.9 mₑ at 14° from [1−10], 35.4 at 14° from [01−1] and 120 at 24° from [110], with a harmonic mean of 38.2. Their density-of-states mass, that of one band with both spins which would hold as many carriers as all their valleys do, is 12.6 mₑ. At the edge's own wavevector, the next band of its spin lies 0.49 eV lower. Among the states within 0.1 eV of the edge, that vertical distance falls to about 0.24 eV. The other spin's edge lies about 0.05 eV lower.", "The gap of these bands, 1.95 eV, is well under HSE06's, 3.91, but HSE06 can overstate the gaps of such compounds, so either may be the nearer.", "The remaining notes are on the crystal's structure and ground state.", "The magnetic order is undecided, since the lowest states are too close to rank with confidence.", "The gap depends on the order: in r²SCAN and on the same k-points, another state, with opposed spins and no net moment, has a gap that is 0.13 eV wider.", "Without a U, the gap in r²SCAN of a compound with moments on an open d shell can be several times too narrow."]}, "run_times": {"this_property": ["r²SCAN single point with band energies, 5 runs (12 atoms, 224 k-points, spin-polarised): from 17 s (bands at 304 k-points) to 42 s (bands at 320 k-points) on 16 vCPUs, summing to 2.3 min.", "BoltzTraP2, band interpolation and Boltzmann transport (12 atoms, 6 bands, 650 irreducible k-points): 9 s on 4 vCPUs (AMD EPYC).", "Together these used 38 vCPU-minutes."]}}